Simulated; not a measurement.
{"formula": "Cu2HgGeTe2Se2", "space_group": "C2", "property": "point defect", "of": {"defect": "Se on Te's site"}, "method": {"name": "HSE06 supercell at one k-point, with the atoms held where r²SCAN+rVV10 left them after a search in PBEsol, and corrected for its size", "program": "VASP 6.6.1, with our DFT code for the band gap and the permittivities, and pydefect 0.10.1 for the correction", "known_error": "This sort of defect wasn't checked systematically, but donors' levels deeper than 0.1 eV were 0.3 eV from measured ones on average, and anion vacancies' 0.5 eV; those tests had no host whose gap r²SCAN closes."}, "notes": ["An electron that might trap itself beside it wasn't sought. Only the nearest neighbours are listed, so longer bonds may be left out.", "The remaining notes are on the crystal's structure and ground state.", "r²SCAN+rVV10 puts Cu's and Ag's filled d levels too high, so such a compound's gap is typically 0.6 to 1.1 eV too narrow, and can close."], "caution": "Some of these results are doubtful; see the notes after them.", "values": {"host_band_gap_eV": 0.42, "stable_charges": [0], "transition_levels": []}, "structure": {"cell": {"a": 12.838, "b": 5.965, "c": 5.95, "beta": 116.75}, "sites": [["Cu", "4c", 0.2498, 0, 0.2773], ["Hg", "2a", 0, 0.5035, 0], ["Ge", "2b", 0, 0.0315, 0.5], ["Te", "4c", 0.1416, 0.7773, 0.8699], ["Se", "4c", 0.134, 0.2424, 0.3976]], "relaxed_in": "r²SCAN+rVV10", "starting_structure": "a calculated one from the Open Quantum Materials Database"}, "ground_state": {"method": "r²SCAN+rVV10", "program": "our DFT code", "energy_above_hull_meV_per_atom": 20, "magnetic_order": "none"}, "notes_on_the_results": {"notes": ["Charges from +2 to −2 were calculated, in a supercell of 48 atoms whose images lie 11.1 Å apart. There, at one mean-value k-point, away from Γ, VASP relaxed 16 defect structures with PBEsol, and then, with r²SCAN+rVV10, the best at each charge that the defect held. A relaxation stops, often at its first step in the second functional, once it is predicted to gain under 4 meV more in the first or 8 meV in the second, and that gain is counted. One that runs out of steps may have up to 50 meV left. The size correction (after Kumagai and Oba) uses a static permittivity of 16.2 to 19.0 by axis, from our DFT code's perturbation theory with r²SCAN. That functional gives this crystal next to no gap, so the permittivity is a rough one, from a coarse k-mesh that avoids the points of high symmetry.", "VASP then ran HSE06 on one of the defect's structures and on the perfect cell, with the atoms held. Those are the states that were stable in r²SCAN or might become so, and the hybrid hasn't tested any other charge. The valence-band top is the perfect cell's highest level, moved by r²SCAN's step from its k-point to the true top, and the gap of 0.4 eV is HSE06's by our DFT code. Spin–orbit coupling is left out, and may narrow that gap by up to a few tenths of an eV.", "The defect is neutral at every Fermi level, with no level found in the gap. No positive state was found to be stable in the gap. No negative state was found to be stable in the gap.", "Counting from the valence-band top, the study from r²SCAN+rVV10's energies, in the same gap, has no level in the gap.", "At a charge of 0, it has 2 Cu at 2.41 Å, 1 Ge at 2.45 Å and 1 Hg at 2.71 Å, where Te had 2 Cu at 2.56 Å, 1 Ge at 2.62 Å and 1 Hg at 2.80 Å.", "In r²SCAN+rVV10 the crystal's bands meet or nearly do, so its step to the valence-band top is rough."]}, "run_times": {"this_property": ["Our DFT code, r²SCAN single point (8 atoms, 48 k-points): 11 s on 4 vCPUs (AMD EPYC).", "Our DFT code, r²SCAN single point (8 atoms, 432 k-points): 17 s on 16 vCPUs (AMD EPYC).", "Our DFT code, r²SCAN single point with band energies (8 atoms, 216 k-points, bands at 282 k-points): 35 s on 16 vCPUs (AMD EPYC).", "Our DFT code, r²SCAN single point with band energies, 3 runs (8 atoms): from 13 s (5×5×5 k-mesh, bands at 4 k-points) to 29 s (216 k-points, bands at 15 k-points) on 4 vCPUs (AMD EPYC), summing to 69 s.", "Our DFT code, HSE06 single point with band energies, 2 runs (8 atoms, 75 k-points): 2.3 min (bands at 2 k-points) and 2.4 min (bands at 5 k-points) on 16 vCPUs (AMD EPYC).", "Our DFT code, HSE06 single point (8 atoms, 75 k-points): 1.8 min on 16 vCPUs (AMD EPYC).", "Our DFT code, r²SCAN DFPT permittivity and Born charges with their ground state (8 atoms, 42 k-points): 3.1 min on 16 vCPUs (AMD EPYC).", "Our DFT code, r²SCAN DFPT Γ-point phonons with their ground state (8 atoms, 42 k-points): 14 min on 16 vCPUs (AMD EPYC).", "pydefect, finite-size charge corrections, 14 runs: 2 to 5 s each on 4 vCPUs (Intel Xeon), summing to 48 s.", "Its runs, timed or not, include those on the perfect crystal, and the semilocal search for the defect's structures."]}}